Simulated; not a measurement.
{"formula": "Cs3K2OsO6", "space_group": "C2/m", "property": "orbital make-up of the electronic states", "method": {"name": "r²SCAN, with Löwdin's projections of the states", "program": "our DFT code", "known_error": "In our tests on 61 crystals, our DFT code and VASP agreed within 0.05 eV on a centre and 1 point on a share nine times in ten, but another choice of orbitals often changes a share by 10 to 60% of itself, and typically moves a centre by 0.1 eV, or by 0.3 for an early metal's d and 0.7 for a metal's p."}, "notes": ["Our DFT code projects the states on free atoms' orbitals, made orthogonal by Löwdin's method, and our own script averages over energy, so counts and shares are approximate.", "A shell's centre is the mean energy of the middle 80% of its filled states, over all its element's atoms, and its marks are the means around their 10% and 90% points. Its count includes its share of the bonds, so a formally empty shell has one too.", "What a shell has below the lowest energy that is counted, as in the 2s bands of N, O and F, is left out, so its count can be short.", "Energies are from the Fermi level, and states are counted down to −12 eV, or −17 for Cs 5p and K 3p. A shell may have gaps between its marks, so its centre is a mean and needn't be a level. Weight in a distant band can pull a mark far out, and the centre too.", "Densities of states are of both spins, and are converged to about 5%, except beside narrow peaks and in dips. Those at the Fermi level are averaged over about 0.1 eV, so beside a steep edge they take in its tail.", "The empty d shells of Cs and K aren't projected on, though those of Ca, Sr and Ba are. So the other atoms' figures take in part of that weight, and can read up to about a fifth higher than they would beside one of those three.", "The rest of the states lies in shells that aren't named, such as most elements' outer s, or in no orbital, as between the atoms. Most metals' empty p shells aren't projected on, so their neighbours' counts and shares take in part of that weight.", "These states are calculated without spin–orbit coupling, which would split Cs 5p and Os 5d.", "The remaining notes are on the crystal's structure and ground state.", "Without a U, r²SCAN can turn an insulating oxide or halide with moments into a metal.", "The magnetic orders were compared without spin–orbit coupling, which is strong on Os, and can change which is lowest.", "r²SCAN can give a metal moments that are too large, or that the real one lacks, and can choose the wrong order."], "caution": "The crystal's structure or ground state is in some doubt; see the notes after the results.", "values": {"filled_shells": {"Cs 5p": {"electrons_per_atom": 5.9, "centre_eV": -9.7, "lower_mark_eV": -10.7, "upper_mark_eV": -8.7}, "K 3p": {"electrons_per_atom": 5.9, "centre_eV": -14.15, "lower_mark_eV": -14.4, "upper_mark_eV": -14.0}, "Os 5d": {"electrons_per_atom": 4.9, "centre_eV": -6.16, "lower_mark_eV": -6.7, "upper_mark_eV": -3.3}, "O 2p": {"electrons_per_atom": 5.0, "centre_eV": -3.36, "lower_mark_eV": -6.3, "upper_mark_eV": -1.9}}, "states_at_the_fermi_level_per_eV_per_atom": 0.28, "mean_states_per_eV_per_atom_in_ranges_from_the_fermi_level": {"−1.5 to 0 eV": 0.055, "−0.3 to 0 eV": 0.27, "0 to 0.3 eV": 0.41, "0 to 1.5 eV": 0.28}, "shares_at_the_fermi_level_percent": {"O 2p": 50, "Os 5d": 42, "the rest": 8}, "states_at_the_fermi_level_per_eV_per_atom_of_its_element": {"Os 5d": 1.41, "O 2p": 0.28}}, "structure": {"cell": {"a": 6.53, "b": 11.301, "c": 6.679, "beta": 108.57}, "sites": [["Cs", "2a", 0, 0, 0], ["Cs", "4g", 0, 0.3295, 0], ["K", "4h", 0, 0.1659, 0.5], ["Os", "2d", 0, 0.5, 0.5], ["O", "4i", 0.3202, 0, 0.6809], ["O", "8j", 0.1773, 0.3804, 0.668]], "relaxed_in": "r²SCAN", "starting_structure": "a calculated one from the Alexandria database"}, "ground_state": {"method": "r²SCAN", "program": "our DFT code", "energy_above_hull_meV_per_atom": 12, "magnetic_order": "ferromagnetic", "kind_of_order_is_decided_in_this_method": false}, "notes_on_the_results": {"notes": ["Within 1.5 eV of the Fermi level the density of states, per eV and atom and averaged over about 0.1 eV, is highest (0.55) at +0.40 eV. It stays above half of that from −0.18 to +0.68 eV. Unaveraged, it is under 0.002, as in a gap or a very light band, from about −1.67 to −0.32 eV.", "The remaining notes are on the crystal's structure and ground state.", "The magnetic order is undecided, since the lowest states are too close to rank with confidence.", "Spin–orbit coupling takes the ground state's density of states at the Fermi level from 0.28 to 0.34 per eV per atom."]}, "run_times": {"this_property": ["Our DFT code, r²SCAN single point with density of states (12 atoms, 294 k-points, 1,584-point k-mesh for the density of states, spin-polarised): 3.9 min on 16 vCPUs (Intel Xeon)."]}}